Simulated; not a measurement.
{"formula": "Ti3Ga2Al", "space_group": "C2/c", "property": "electric field gradients and quadrupole couplings", "method": {"name": "r²SCAN", "program": "dft", "known_error": "In our tests on 74 crystals, 83 quadrupole couplings of various elements lay typically 10% from the measured ones, and within 25% four times in five, though small ones can be far off."}, "notes": ["The gradients are for atoms at rest. Vzz is the tensor's principal value of largest size. A coupling is the size of eQVzz/h, for the isotope's tabulated quadrupole moment Q (Stone, IAEA, INDC(NDS)-0833, 2021). A site's number counts its element's sites in the structure's order."], "caution": "Some of these results are doubtful; see the notes after them.", "values": {"sites": {"Ti1": {"Vzz_1e21_V_per_m2": -4.33, "asymmetry": 0.61, "isotope": "49Ti", "quadrupole_coupling_size_MHz": 25.9, "highest_NQR_line_MHz": 5.33}, "Ti2": {"Vzz_1e21_V_per_m2": -2.13, "asymmetry": 0.37, "isotope": "49Ti", "quadrupole_coupling_size_MHz": 12.7, "highest_NQR_line_MHz": 2.69}, "Ga": {"Vzz_1e21_V_per_m2": 5.66, "asymmetry": 0.56, "isotope": "69Ga", "quadrupole_coupling_size_MHz": 23.4, "highest_NQR_line_MHz": 12.3}, "Al": {"Vzz_1e21_V_per_m2": 2.15, "asymmetry": 0.21, "Vzz_axis": "at 90° to its shortest bond (to Ti)", "isotope": "27Al", "quadrupole_coupling_size_MHz": 7.62, "highest_NQR_line_MHz": 2.27}}}, "structure": {"cell": {"a": 13.862, "b": 5.373, "c": 5.215, "beta": 102.37}, "sites": [["Ti", "4e", 0, 0.1269, 0.25], ["Ti", "8f", 0.1683, 0.3763, 0.5793], ["Ga", "8f", 0.1643, 0.1234, 0.0487], ["Al", "4e", 0, 0.6222, 0.25]], "relaxed_in": "r²SCAN", "starting_structure": "a calculated one from the Alexandria database"}, "ground_state": {"method": "r²SCAN", "program": "dft", "energy_above_hull_meV_per_atom": 45, "magnetic_order": "none"}, "notes_on_the_results": {"notes": ["By Löwdin's projections, Al's p orbital along the axis of Vzz holds 0.73 electrons, and the two across it 0.86 each on average. These counts move charge from anions to cations, so they compare only between sites with like neighbours, and to about 0.03 electron. In our tests an imbalance of under 0.2 electron followed the gradient poorly.", "At Ti1, Ti2 and Ga, a coarser mesh of k-points may change the gradient by up to a quarter, or by 0.04 × 10²¹ V/m² where it is small.", "The remaining notes are on the crystal's structure and ground state.", "Another structure of this formula, one built by analogy with a form of Ti₃VGa₂, in space group Cmmm, lies 39 meV per atom below the crystal."]}, "run_times": {"this_property": ["r²SCAN single point with electric field gradients, 2 runs (12 atoms): 7 s (480 k-points) and 26 s (1,056 k-points) on 16 vCPUs.", "r²SCAN single point (12 atoms, 480 k-points): 10 s on 16 vCPUs (AMD EPYC).", "Together these used 11 vCPU-minutes."]}}